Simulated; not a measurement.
{"formula": "MgAg3Au2", "space_group": "R32", "property": "optical response and colour of a metal", "method": {"name": "r²SCAN", "program": "dft", "known_error": "In our tests on 21 metals, its reflectance near 633 nm missed the measured one by 4 percentage points in the median, but by 19 to 28 in copper, TiN and AuAl₂, and in an earlier test by 38 in VN."}, "notes": ["The spectrum is that of independent particles, without local fields or spin–orbit coupling. The free electrons' damping isn't calculated, but taken as 0.1 eV. The transitions between bands are smeared by 0.1 eV, and their lifetimes, which would smooth peaks and dips, are left out.", "A reflectance is a flat surface's at normal incidence, and the colour is that of its mirror reflection in daylight. They and ε are means over polarisations. The film is free-standing and has that mean ε, and the sunlight is AM1.5G. The sphere is far smaller than the wavelength, and a value for a range is a mean over photon energy.", "r²SCAN puts the filled d bands of Ag and Au too high, so any transitions from them begin too low, in a true metal by some tenths of an eV.", "The lowest plasmon is taken as the first energy at which ε₁ rises through zero with an ε₂ under 2, or under 5 if that zero is sharp."], "values": {"unscreened_plasma_energy_of_free_electrons_eV": 7.31, "polarisation_of_plasmon_and_onset": "none, as they are those of the mean ε", "lowest_plasmon_eV": null, "interband_onset_eV": null, "reflectance_percent": {"450 nm": 75, "550 nm": 84, "633 nm": 86, "650 nm": 86}, "permittivity_at_633_nm": {"ε1": -20, "ε2": 7.3}, "interband_ε2": {"0.5 eV": 76, "0.75 eV": 45, "1 eV": 43, "1.25 eV": 20, "1.5 eV": 13, "2 eV": 6.2, "3 eV": 2.8, "5 eV": 4.1}, "plasmonic_quality_−ε1/ε2_at_633_nm": 2.7, "colour_CIELAB": {"L*": 93, "a*": -1, "b*": 7, "C*": 7}, "sunlight_absorbed_by_an_opaque_piece_percent": 17, "daylight_through_a_10_nm_film_percent": 41, "width_of_hyperbolic_range_eV": 0.0, "absorption_of_a_small_sphere_in_water_um2_per_um3": {"400 to 700 nm": 33, "700 to 1350 nm": 1.8}, "mean_interband_ε2_from_800_to_2500_nm": 35}, "structure": {"cell": {"a": 4.998, "c": 14.457}, "sites": [["Mg", "3a", 0, 0, 0], ["Ag", "9e", 0.6692, 0, 0.5], ["Au", "6c", 0, 0, 0.3316]], "relaxed_in": "r²SCAN", "starting_structure": "a calculated one, made by putting other elements into a structure from the Materials Project or the Crystallography Open Database and relaxing it with the learned potential PET-OMat"}, "ground_state": {"method": "r²SCAN", "program": "dft", "energy_above_hull_meV_per_atom": 34, "magnetic_order": "none"}, "notes_on_the_results": {"notes": ["The free electrons' plasma energy is 7.31 eV (7.3 across c and 7.4 along c). The mean ε₁ first rises through zero at 7.02 eV, but with an ε₂ of 2.5 that is too damped to count as a plasmon. With such a loss a zero counts only if its width is under a fifth of its energy, and this one's width is 6.77 eV. The mean ε has no plasmon up to 23 eV.", "Up to 8 eV, the mean ε₂ of the transitions between bands has a local peak of 5.0 at 3.9 eV. It is already over 1 at 0.3 eV, the lowest energy that is looked at, so no onset is given.", "At 633 nm, depending on the polarisation, it reflects 87% across c and 84% along c, a contrast of 3 points.", "Between 0.5 and 5 eV, a small sphere of it in water absorbs with its most prominent peak at 3.04 eV, where its cross-section for each volume is 118 μm² per μm³ and ε is −3.8 + 2.3i for the polarisation that absorbs most. The sphere's plasmon needs ε₁ near −3.5 and a small ε₂.", "From 6.91 eV to 7.20 eV, ε₁ is negative for one polarisation and positive for another. But to count as hyperbolic it has to be larger in size than ε₂ in both, and no such range is 0.05 eV wide. Within that stretch it comes nearest at 7.08 eV, where ε is 0.12 + 2.5i across c and −0.11 + 2.3i along c."]}, "run_times": {"this_property": ["r²SCAN single point with independent-particle optics (6 atoms, 675 k-points, 86 bands, k·p interpolation between the k-points): 64 s on 4 vCPUs (AMD EPYC)."]}}